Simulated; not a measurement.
{"formula": "ZrCu", "space_group": "P2_1/m", "property": "optical response and colour of a metal", "method": {"name": "r²SCAN", "program": "dft", "known_error": "In our tests on 21 metals, its reflectance near 633 nm missed the measured one by 4 percentage points in the median, but by 19 to 28 in copper, TiN and AuAl₂, and in an earlier test by 38 in VN."}, "notes": ["The spectrum is that of independent particles, without local fields or spin–orbit coupling. The free electrons' damping isn't calculated, but taken as 0.1 eV. The transitions between bands are smeared by 0.1 eV, and their lifetimes, which would smooth peaks and dips, are left out.", "A reflectance is a flat surface's at normal incidence, and the colour is that of its mirror reflection in daylight. They and ε are means over polarisations. The film is free-standing and has that mean ε, and the sunlight is AM1.5G. The sphere is far smaller than the wavelength, and a value for a range is a mean over photon energy. The dip is the lowest clear local minimum from 390 to 750 nm, and its place is only rough.", "r²SCAN puts the filled d bands of Cu too high, so any transitions from them begin too low, in a true metal by some tenths of an eV.", "The lowest plasmon is taken as the first energy at which ε₁ rises through zero with an ε₂ under 2, or under 5 if that zero is sharp. The strongest peak of energy loss can lie far higher. Over 8 eV ε₁ often grazes zero, so the plasmon can be many eV wide, and another zero could have counted. Its energy hasn't been tested against measurement."], "structure": {"cell": {"a": 3.282, "b": 4.125, "c": 5.289, "beta": 103.26}, "sites": [["Zr", "2e", 0.1378, 0.25, 0.298], ["Cu", "2e", 0.4366, 0.25, 0.8559]], "relaxed_in": "r²SCAN", "starting_structure": "a calculated one from the Materials Project"}, "values": {"unscreened_plasma_energy_of_free_electrons_eV": 3.06, "least_unscreened_plasma_energy_over_polarisations_eV": 2.74, "polarisation_of_plasmon_and_onset": "in the direction in which the crystal conducts best", "lowest_plasmon_eV": 14.84, "interband_onset_eV": null, "reflectance_percent": {"450 nm": 43, "550 nm": 56, "633 nm": 60, "650 nm": 61}, "permittivity_at_633_nm": {"ε1": -6.8, "ε2": 18}, "dip_in_reflectance": {"wavelength_nm": 440, "reflectance_percent": 43}, "interband_ε2": {"0.5 eV": 77, "0.75 eV": 63, "1 eV": 46, "1.25 eV": 34, "1.5 eV": 31, "2 eV": 17, "3 eV": 12, "5 eV": 6.9}, "plasmonic_quality_−ε1/ε2_at_633_nm": 0.38, "colour_CIELAB": {"L*": 79, "a*": 1, "b*": 12, "C*": 12}, "sunlight_absorbed_by_an_opaque_piece_percent": 40, "daylight_through_a_10_nm_film_percent": 29, "width_of_hyperbolic_range_eV": 0.0, "absorption_of_a_small_sphere_in_water_um2_per_um3": {"400 to 700 nm": 19, "700 to 1350 nm": 4.5}, "mean_interband_ε2_from_800_to_2500_nm": 49}, "ground_state": {"method": "r²SCAN", "program": "dft", "energy_above_hull_meV_per_atom": 30, "magnetic_order": "none"}, "notes_on_the_results": {"notes": ["The free electrons' plasma energy is 3.06 eV (3.4 along b, 3.0 at 28° from c and 2.7 at 41° from a). The plasmon is given for light polarised in the direction in which the crystal conducts best. That polarisation's ε₁ first rises through zero at 2.08 eV, but with an ε₂ of 14 that is too damped to count as a plasmon. The lowest zero that is sharp, or has little loss, is the plasmon at 14.84 eV.", "For light polarised in the direction in which the crystal conducts best, the ε₂ of the transitions between bands is already over 1 at 0.3 eV, the lowest energy that is looked at, so no onset is given. A clear window, in which it stays under 1 just above the plasmon, is looked for only where the plasmon lies under 5 eV.", "At 633 nm, by axis, ε is −11 + 16i at 25° from c, −8.3 + 23i at 12° from a and −1.3 + 15i along b. Depending on the polarisation, the reflectance runs from 51 to 66%, a contrast of 15 points.", "The absorption of a small sphere of it in water has no strong, clear peak between 0.5 and 5 eV, but rises to 76 μm² per μm³ by 5 eV. The sphere's plasmon needs ε₁ near −3.5 and a small ε₂.", "From 2.09 eV to 4.27 eV, ε₁ is negative for one polarisation and positive for another, and that is the widest of several such stretches. But to count as hyperbolic it has to be larger in size than ε₂ in both, and no such range is 0.05 eV wide. Within that stretch it comes nearest at 3.21 eV, where ε is −4.0 + 13i at 24° from a and 3.3 + 10i at 37° from c.", "The remaining notes are on the crystal's structure and ground state.", "Another structure of this formula, one from the Materials Project in space group Cm, lies 8 meV per atom below the crystal."]}, "run_times": {"this_property": ["r²SCAN single point with independent-particle optics (4 atoms, 840 k-points, 32 empty bands): 19 min on 4 vCPUs (AMD EPYC)."]}}